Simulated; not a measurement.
{"formula": "Ca2TaN3", "space_group": "Cmc2_1", "property": "band gap", "method": {"name": "HSE06, without phonons or spin–orbit coupling, but for the values that name the coupling", "program": "dft"}, "notes": ["HSE06's band edges were sought on its k-mesh, at points where the ground state's bands lie at or near their edges, and where its own levels pointed to a narrower gap. So a place that symmetry doesn't fix is usually taken from those bands, and is only rough.", "The change that spin–orbit coupling makes to the gap is from HSE06 made self-consistent with it.", "Coordinates of k are in the reciprocal axes of the conventional cell."], "structure": {"cell": {"a": 11.342, "b": 6.695, "c": 5.122}, "sites": [["Ca", "8b", 0.1648, 0.1637, 0], ["Ta", "4a", 0, 0.3408, 0.467], ["N", "4a", 0, 0.3747, 0.0877], ["N", "8b", 0.1428, 0.1914, 0.5249]], "relaxed_in": "r²SCAN", "starting_structure": "a calculated one from the Alexandria database"}, "values": {"band_gap_eV": 4.04, "gap_type": "indirect", "valence_top_at": "near k = (0, 0.54, 0)", "conduction_bottom_at": "Γ", "least_direct_gap_eV": 4.16, "least_direct_gap_at": "Γ", "band_gap_with_spin_orbit_eV": 4.04, "least_direct_gap_with_spin_orbit_eV": 4.09}, "ground_state": {"method": "r²SCAN", "program": "dft", "energy_above_hull_meV_per_atom": 0, "band_gap_eV": 3.38, "band_gap_with_spin_orbit_eV": 3.28, "magnetic_order": "none"}, "notes_on_the_results": {"on_the_method": {"known_error": "In our tests on crystals other than halides to which it gave 4 to 6 eV, HSE06 missed 14 measured band gaps by 0.4 eV on average, nearly always too narrow, and 28 edges of absorption by as much, either way."}}, "run_times": {"this_property": ["HSE06 single point with band energies, 2 runs (12 atoms, 36 k-points): 29 s (bands at 2 k-points) and 31 s (bands at 4 k-points) on 16 vCPUs.", "HSE06+SOC single point with band energies (12 atoms, 36 k-points, bands at 2 k-points): 3.2 min on 16 vCPUs (Intel Xeon).", "Together these used 67 vCPU-minutes."]}}